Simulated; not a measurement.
{"formula": "Al5C3N", "space_group": "P6_3mc", "property": "Pockels effect", "method": {"name": "r²SCAN perturbation theory for χ⁽²⁾, the Raman tensors, the Born charges and the vibrations at Γ, in a clamped cell at 0 K and at low optical frequency", "program": "The DFT code, with our own scripts for combining those by Veithen, Gonze and Ghosez's formula", "known_error": "In our tests on three crystals whose gaps in r²SCAN are under 1.5 eV, CdSe's r was 0.9 times the measured one, GaAs's 1.4 times, and CuCl's had the wrong sign."}, "notes": ["r is in Voigt's notation, with x along a and z along c. Symmetry gives the entries that aren't listed, and all change sign in the inverted crystal.", "Each largest value is over all polarisations of the light and directions of the field. The field's sense, which isn't given, is the one that makes r positive, and its parts' signs follow that.", "A field E changes the refractive index n by −n³rE/2.", "The remaining notes are on the crystal's structure and ground state.", "A real form can lie above another if it is made at high pressure or temperature. DFT can also misrank two forms, as r²SCAN puts rutile above anatase, and hcp Co above bcc.", "The gap in r²SCAN is typically 20 to 30% too narrow, by our tests."], "caution": "Some of these results are doubtful; see the notes after them.", "structure": {"cell": {"a": 3.289, "c": 21.682}, "sites": [["Al", "2a", 0, 0, 0], ["Al", "2a", 0, 0, 0.1883], ["Al", "2b", "1/3", "2/3", 0.0846], ["Al", "2b", "1/3", "2/3", 0.3028], ["Al", "2b", "1/3", "2/3", 0.8946], ["C", "2a", 0, 0, 0.0985], ["C", "2a", 0, 0, 0.3455], ["C", "2b", "1/3", "2/3", 0.9817], ["N", "2b", "1/3", "2/3", 0.218]], "relaxed_in": "r²SCAN", "starting_structure": "a measured one from the Crystallography Open Database"}, "values": {"largest_r_pm_per_V": 0.93, "largest_n3r_pm_per_V": 16.9, "largest_n3r_over_the_permittivity_along_the_field_pm_per_V": 1.18, "of_the_largest_r": {"light_polarised": "at θ = 24° from z, at any φ", "field": "at θ = 20° from z and at the light's φ", "electrons_part_pm_per_V": 0.02, "ions_part_pm_per_V": 0.91, "clamped_permittivity_along_the_field": 14.3, "vibrations_that_give_most": [{"frequency_cm-1": 719, "part_pm_per_V": 0.67, "kinetic_energy": "47% on C, 35% on N and 17% on Al"}, {"frequency_cm-1": 280, "part_pm_per_V": 0.65, "kinetic_energy": "76% on Al and 20% on C"}, {"frequency_cm-1": 590, "part_pm_per_V": -0.31, "kinetic_energy": "68% on C and 32% on Al"}]}, "of_the_largest_n3r": {"light_polarised": "along c", "field": "along c", "refractive_index": 2.636, "r_pm_per_V": 0.92, "electrons_part_pm_per_V": -0.21, "ions_part_pm_per_V": 1.13, "vibrations_that_give_most": [{"frequency_cm-1": 719, "part_pm_per_V": 0.83, "kinetic_energy": "47% on C, 35% on N and 17% on Al"}, {"frequency_cm-1": 280, "part_pm_per_V": 0.8, "kinetic_energy": "76% on Al and 20% on C"}]}, "r_pm_per_V": {"r33": -0.92, "r13": -0.64, "r51": -0.43}, "electrons_parts_pm_per_V": {"r33": 0.21, "r13": -0.48, "r51": -0.44}, "ions_parts_pm_per_V": {"r33": -1.13, "r13": -0.15, "r51": 0.0}, "refractive_indices_for_light_polarised": {"across c": 2.501, "along c": 2.636}}, "ground_state": {"method": "r²SCAN", "program": "dft", "energy_above_hull_meV_per_atom": 54, "magnetic_order": "none"}, "notes_on_the_results": {"notes": ["The electrons' response keeps r²SCAN's own gap, which is about 1.2 eV on its k-mesh, though a mesh can miss the band edges. The cell is clamped, as above its acoustic resonances, so the part that a piezoelectric strain adds is left out.", "The ratio of n³r to the clamped permittivity along the field is largest for about the same light and field as n³r.", "The k-points, the basis and the real-space grids leave an error of up to about 16% of the largest entry of χ⁽²⁾ or of the Raman tensors. That is the program's own bound, whose part from the k-points was 2 to 25 times the true error in our tests.", "The remaining notes are on the crystal's structure and ground state.", "Another structure of this formula, one from the Materials Project in space group P6_3/mmc, lies 8 meV per atom below the crystal."]}, "run_times": {"this_property": ["r²SCAN DFPT Raman tensors and χ⁽²⁾ with their ground state, 2 runs (18 atoms, 200-point k-mesh for the field's response in a reduced basis): 3.4 min (98 k-points) and 9.2 min (200 k-points) on 16 vCPUs (AMD EPYC).", "r²SCAN DFPT Γ-point phonons, permittivity and Born charges with their ground state (18 atoms, 128 k-points, 128-point k-mesh for the field's response in a reduced basis): 75 s on 16 vCPUs (AMD EPYC).", "Together these used 3.7 vCPU-hours."]}}